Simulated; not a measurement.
{"formula": "ScNb3In2C2", "space_group": "P3m1", "property": "Bader charges", "method": {"name": "r²SCAN, with Bader's analysis of the density", "program": "our DFT code", "known_error": "In our tests on over 100 crystals, our DFT code's and VASP's mean charges of an element differed by 0.01 e in the median, and by about 0.3 e at most, in perchlorates, where our DFT code's match a calculation with all the electrons."}, "notes": ["Sites are numbered by element in the order of the structure's list, and are given only where an element's atoms differ by 0.05 e or more.", "A Bader charge is not an oxidation state: in a salt it's usually smaller, and in an alloy it also counts how the atoms share the space.", "Our own script averages the atoms' charges, and gives any maximum of the density on a bond between two like atoms of a non-metal or metalloid to those atoms.", "Electrons between the atoms, as in an electride, count as an atom's unless the density has a maximum there."], "values": {"mean_charges_e": {"Sc": 1.55, "Nb": 1.23, "In": -0.66, "C": -1.96}, "charges_of_unlike_sites_e": {"Nb1": 1.22, "Nb2": 1.22, "Nb3": 1.27, "In1": -0.56, "In2": -0.77, "C1": -1.9, "C2": -2.02}, "mean_basin_volumes_Å3": {"Sc": 10.8, "Nb": 14.6, "In": 25.1, "C": 12.7}}, "structure": {"cell": {"a": 3.208, "c": 14.617}, "sites": [["Sc", "1a", 0, 0, 0], ["Nb", "1a", 0, 0, 0.3414], ["Nb", "1b", "1/3", "2/3", 0.5027], ["Nb", "1b", "1/3", "2/3", 0.8327], ["In", "1a", 0, 0, 0.6678], ["In", "1b", "1/3", "2/3", 0.1745], ["C", "1c", "2/3", "1/3", 0.4213], ["C", "1c", "2/3", "1/3", 0.9123]], "relaxed_in": "r²SCAN", "starting_structure": "a calculated one, made by putting other elements into a structure from the Materials Project or the Crystallography Open Database and relaxing it with the learned potential PET-OMat"}, "ground_state": {"method": "r²SCAN", "program": "our DFT code", "energy_above_hull_meV_per_atom": 10, "magnetic_order": "none"}, "run_times": {"this_property": ["Our DFT code, r²SCAN single point with Bader charges (8 atoms, 900 k-points): 18 s on 4 vCPUs (AMD EPYC)."]}}